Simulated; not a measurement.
{"formula": "BaZn3Sn4O12", "space_group": "Im-3", "property": "point defect", "of": {"defect": "Ba vacancy"}, "method": {"name": "r²SCAN supercell at one k-point, searched from several starting structures in PBEsol, corrected for its size, and set against HSE06's band edges", "program": "VASP 6.6.1, with our DFT code for the band edges and the permittivity, and pydefect 0.10.1 for the correction", "known_error": "This sort of defect wasn't checked systematically, but donors' levels deeper than 0.1 eV were 0.4 eV from measured ones on average, and anion vacancies' 0.6 eV, and localised holes were up to 0.8 eV too deep; formation energies were 0.5 eV off for Schottky and Frenkel pairs, nearly all in halides, and a like calculation of neutral oxygen vacancies was 0.8 eV off."}, "notes": ["At a charge of 0 or above, the vacancy's holes can bond the anions around it in many ways. So further starting structures brought those anions together, or moved one towards the empty site. The most promising new structures, if any, were also relaxed in r²SCAN, and count where it finds them clearly lower. A still lower one isn't ruled out.", "The remaining notes are on the crystal's structure and ground state.", "The gap of an oxide of Zn, Cd, In or tetravalent Sn in r²SCAN is often half the real one."], "caution": "Some of these results are doubtful; see the notes after them.", "structure": {"cell": {"a": 7.794}, "sites": [["Ba", "2a", 0, 0, 0], ["Zn", "6b", 0, 0.5, 0.5], ["Sn", "8c", 0.25, 0.25, 0.25], ["O", "24g", 0, 0.1814, 0.3104]], "relaxed_in": "r²SCAN", "starting_structure": "a calculated one from the Alexandria database"}, "values": {"host_band_gap_eV": 2.95, "stable_charges": [2, -1, -2], "further_charges_may_be_stable": true, "transition_levels": [{"charges": "+2/-1", "above_valence_band_eV": null, "below_conduction_band_eV": null}, {"charges": "-1/-2", "above_valence_band_eV": 0.97, "below_conduction_band_eV": 1.99, "kind": "hole localised at the defect"}], "formation_energy_with_fermi_level_at_valence_band_top_eV": {"+2": 2.59, "0": 3.66, "-1": 4.12, "-2": 5.09}, "formation_energy_with_fermi_level_in_mid_gap_eV": 2.13, "growth_for_these_energies": {"favours_the_defect": "most", "chemical_potentials_from_elements_at_0_K_eV": {"Ba": -5.61}, "in_equilibrium_with": ["the phases into which the crystal would decompose, in its place", "O₂ gas at 1000 K and 1 bar", "solid SnO₂ from the Materials Project", "solid BaSnO₃ from the Materials Project"]}, "opposite_growth": {"chemical_potentials_from_elements_at_0_K_eV": {"Ba": -3.9}, "in_equilibrium_with": ["the phases into which the crystal would decompose, in its place", "elemental Sn", "solid SnO₂ from the Materials Project", "solid BaSnO₃ from the Materials Project"], "adds_to_formation_energy_eV": 1.7}, "unpaired_electrons": {"+2": 0, "-1": 1, "-2": 0}}, "ground_state": {"method": "r²SCAN", "program": "our DFT code", "energy_above_hull_meV_per_atom": 79, "magnetic_order": "none"}, "notes_on_the_results": {"notes": ["Charges from +2 to −2 were calculated, in a supercell of 80 atoms whose images lie 11.0 Å apart. There, at one mean-value k-point, away from Γ, VASP relaxed 19 defect structures with PBEsol, and then, with r²SCAN, the best at each charge that the defect held. A relaxation stops, often at its first step in the second functional, once it is predicted to gain under 4 meV more in the first or 8 meV in the second, and that gain is counted. One that runs out of steps may have up to 50 meV left. The size correction (after Kumagai and Oba) uses a static permittivity of 22.", "Aligned by the mean electrostatic potential, HSE06's valence-band top lies 0.91 eV below r²SCAN's, and its conduction-band bottom 0.16 eV above r²SCAN's, whose gap is 1.89 eV with the supercell's settings. These values leave out spin–orbit coupling, which hardly changes the ground state's gap. Unless it is said below, a deep level stays put while those edges move, so its depth changes by that edge's shift.", "The level (+2/−1) isn't settled, since if the localised hole comes out too deep, it comes out too near the valence band. The crossing (+2/−2) doesn't depend on that, and lies 0.62 eV above the valence-band top. At the level (−1/−2) the hole is localised on and around one Zn (one with 4 O neighbours). Its energy is taken from the orbital that it empties, in the distorted cell with that orbital filled, since r²SCAN would spread it out, and moves with the valence-band top from r²SCAN to HSE06. In our tests holes that spread this far over their neighbours came out 0.2 to 0.3 eV too deep in a cell of the usual size.", "At a charge of −2, its 12 nearest O (at first 2.80 Å away) move about 0.05 Å outwards, and its 8 nearest Sn (at first 3.37 Å away) move about 0.1 Å inwards. At a charge of +2, its 12 nearest O (at first 2.80 Å away) move by up to 0.2 Å outwards and 0.8 Å inwards, and its 8 nearest Sn (at first 3.37 Å away) move about 0.05 Å inwards, and 4 atoms have between them formed 2 O–O bonds of 1.52 to 1.55 Å. At a charge of −1 the defect has the localised hole. 33% of its orbital is on one Zn, with 52% in all on four O nearby. The Zn's 4 bonds to O, of 2.02 to 2.05 Å, shorten by 0.08 Å.", "At a charge of 0 it or the atoms near it can rearrange, but the best such structure that was found misses being stable by 0.05 eV where it comes nearest: its 12 nearest O (at first 2.80 Å away) move by up to 0.2 Å outwards and 0.5 Å inwards, and its 8 nearest Sn (at first 3.37 Å away) move about 0.05 Å inwards, and two O have formed a bond of 1.56 Å.", "These energies put the crystal 79 meV per atom above its competing phases of other formulas, so it is taken as level with them, which narrows the chemical potentials' range or fixes them.", "The following capture's numbers are only for information, and aren't settled, since the carrier is loosely trapped, and in GaN such a one's emission came out 0.8 eV too low. At a charge of −1 the defect can capture an electron from the conduction-band bottom, which frees 1.99 eV. The atoms then move, by 1.5 amu^½ Å in mass-weighted distance, and give 0.73 eV to phonons, so the emission peaks at 1.26 eV. Of that relaxation, 0.29 eV is the correction for the cell's size, mostly for the ions' polarisation beyond it. The motion and its forces are only those within the cell. By the forces that set off that motion, the phonons' mean energy is 66 meV, and so the Huang–Rhys factor is 11. That makes the band 0.52 eV wide at half its height in the cold, and 0.56 eV at 300 K. The two states' parabolas cross 0.54 eV up, which is the classical barrier to capture without light. Any error in HSE06's gap passes into these energies.", "By this method a hole also traps itself in the perfect crystal, by 0.60 eV, so no more than the rest of its depth binds it to the defect.", "These numbers aren't settled, and are only for information. Counted from the valence-band top, the runs put the level (+2/−1) at 0.51 eV.", "O₂ is taken as no richer than at 1000 K and 1 bar, and all else is at 0 K. With the Fermi level less than 0.41 eV below the conduction-band bottom its energy is below zero, so it would form until it had pushed the Fermi level back. No growth is in equilibrium with so unstable a crystal. Its own atoms' chemical potentials are on average 0.08 eV higher than those that are used, and one element's may be many times that, which would shift the formation energies, but not the levels.", "HSE06 often makes so wide a gap too narrow, by a few tenths of an eV or, in the widest, by over 2 eV, so levels may lie further from one edge or both than is given, and one just inside the true gap may be missed. The edges' error also passes into the formation energies of charged states, and of those with a shallow or localised carrier."]}, "run_times": {"this_property": ["Our DFT code, r²SCAN single point (20 atoms, 32 k-points): 7 s on 4 vCPUs (Intel Xeon).", "Our DFT code, HSE06 single point with band energies (20 atoms, 32 k-points, bands at 1 k-point): 53 s on 16 vCPUs (Intel Xeon).", "Our DFT code, r²SCAN single point with band energies (20 atoms, 5×5×5 k-mesh, bands at 4 k-points): 11 s on 4 vCPUs (Intel Xeon).", "Our DFT code, r²SCAN DFPT Γ-point phonons, permittivity and Born charges with their ground state (20 atoms, 4×4×4 k-mesh, further k-points of its own for the field's response): 71 s on 16 vCPUs (Intel Xeon).", "Our DFT code, r²SCAN DFPT Γ-point phonons with their ground state (20 atoms, 256 k-points): 1.7 min on 16 vCPUs (Intel Xeon).", "pydefect, finite-size charge corrections, 23 runs: 1 to 3 s each on 4 vCPUs (AMD EPYC), summing to 35 s.", "Its runs, timed or not, include those on the perfect crystal, and any on an element, but not those behind its hull of competing phases."]}}